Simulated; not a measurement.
{"formula": "Cs3SbSe3", "space_group": "P2_13", "property": "orbital make-up of the electronic states", "method": {"name": "r²SCAN+rVV10, with Löwdin's projections of the states", "program": "our DFT code", "known_error": "In our tests on 61 crystals, our DFT code and VASP agreed within 0.05 eV on a centre and 1 point on a share nine times in ten, but another choice of orbitals often changes a share by 10 to 60% of itself, and typically moves a centre by 0.1 eV, or by 0.3 for an early metal's d and 0.7 for a metal's p."}, "notes": ["Our DFT code projects the states on free atoms' orbitals, made orthogonal by Löwdin's method, and our own script averages over energy, so counts and shares are approximate.", "A shell's centre is the mean energy of the middle 80% of its filled states, over all its element's atoms, and its marks are the means around their 10% and 90% points. Its count includes its share of the bonds, so a formally empty shell has one too.", "Energies are from the valence-band top, and states are counted down to −17 eV. A shell may have gaps between its marks, so its centre is a mean and needn't be a level. Weight in a distant band can pull a mark far out, and the centre too.", "The shares of the highest filled and the lowest empty state are means over any states that are degenerate with them. Those within 0.3 eV can differ, since a flatter band nearby can outweigh that state.", "The rest of the states lies in shells that aren't named, such as most elements' outer s, or in no orbital, as between the atoms. Most metals' empty p shells aren't projected on, so their neighbours' counts and shares take in part of that weight.", "The empty d shell of Cs isn't projected on, so the other atoms' shares take in part of that weight.", "These states are calculated without spin–orbit coupling, which would split Cs 5p, Sb 5p and Se 4p.", "The remaining notes are on the crystal's structure and ground state.", "The gap in r²SCAN+rVV10 is typically 20 to 30% too narrow, by our tests."], "structure": {"cell": {"a": 10.542}, "sites": [["Cs", "4a", 0.0707, 0.0707, 0.0707], ["Cs", "4a", 0.3119, 0.3119, 0.3119], ["Cs", "4a", 0.8187, 0.8187, 0.8187], ["Sb", "4a", 0.5289, 0.5289, 0.5289], ["Se", "12b", 0.0059, 0.2031, 0.3984]], "relaxed_in": "r²SCAN+rVV10", "starting_structure": "a measured one from the Crystallography Open Database"}, "values": {"filled_shells": {"Cs 5p": {"electrons_per_atom": 6.0, "centre_eV": -8.02, "lower_mark_eV": -8.4, "upper_mark_eV": -7.5}, "Sb 5s": {"electrons_per_atom": 1.7, "centre_eV": -8.38, "lower_mark_eV": -12.6, "upper_mark_eV": -3.3}, "Sb 5p": {"electrons_per_atom": 2.8, "centre_eV": null, "lower_mark_eV": null, "upper_mark_eV": -1.1}, "Se 4p": {"electrons_per_atom": 5.0, "centre_eV": -1.05, "lower_mark_eV": -3.5, "upper_mark_eV": -0.2}}, "shares_within_0.3_eV_of_the_valence_band_top_percent": {"Se 4p": 81, "Sb 5p": 8, "Sb 5s": 5, "the rest": 6}, "shares_within_0.3_eV_of_the_conduction_band_bottom_percent": {"Sb 5p": 33, "Se 4p": 32, "Sb 5s": 7, "the rest": 28}, "shares_of_the_highest_filled_state_percent": {"Se 4p": 78, "Sb 5p": 11, "Sb 5s": 6, "the rest": 5}, "shares_of_the_lowest_empty_state_percent": {"Se 4p": 36, "Sb 5p": 32, "Sb 5s": 8, "the rest": 24}}, "ground_state": {"method": "r²SCAN+rVV10", "program": "our DFT code", "energy_above_hull_meV_per_atom": 0, "magnetic_order": "none"}, "notes_on_the_results": {"notes": ["Part of Sb 5p lies far down, among the s bands, which pull its lower mark down to −9.5 eV, and can pull its centre too, which comes out at −2.96 eV, so neither is given as a value.", "The highest energy at which Cs 5p holds most of the states is −7.54 eV, and the next band begins 0.05 eV above that."]}, "run_times": {"this_property": ["Our DFT code, r²SCAN+rVV10 single point with density of states (28 atoms, 3×3×3 k-mesh, 6×6×6 k-mesh for the density of states): 3.0 min on 16 vCPUs (AMD EPYC)."]}}